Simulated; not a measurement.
{"fragment": "Mo((CH3)3CNH)(NH3)", "formula": "MoC4H13N2", "face": "β-Mo₂N(001)", "about": "Part of a network of reactions for the thermal atomic layer deposition of Mo2N on itself. The slab was cut from the crystal at rev-vdW-DF2's lattice (a = 4.244, c = 7.987 Å), and is 10.3 Å thick, with its lowest 67% of atoms held and Mo and N outermost. In rev-vdW-DF2 it had the lowest surface energy of 12 endings with the film's own formula, of 8 low-index faces that aren't polar, each in its smallest cell. In rev-vdW-DF2's tests of this slab with Cl, CO and an adatom, a finer k-mesh than the energies' moved an energy of adsorption by up to 0.03 eV (1.3%), a wider cell (where the site was the same) by 0.01 eV (0.4%), and more held layers by 0.01 eV (0.6%), where the percentages are of those energies' mean size. In rev-vdW-DF2 3.5% of the bulk crystal's phonon modes are imaginary, down to 125i cm⁻¹, so it may distort, though this slab didn't. By that functional's static energies this ending would take up more N wherever the film is stable, so a lone fragment here binds to a face that would probably be partly covered. Vibrations are taken on a rigid slab, so by the reduced mass the stretch of a bond to one of its N, other than H's, can be a quarter or more too low. The film is taken to be this form of the crystal, though it may grow in another, or be amorphous.", "method": "Plane-wave PAW DFT. rev-vdW-DF2 made the structures and vibrations, from starts that learned potentials proposed, and r²SCAN+rVV10, optB88-vdW and RPBE are single points on those structures. optB88-vdW is close kin to rev-vdW-DF2, so their agreement shows little, and RPBE has no dispersion, so it binds large fragments too weakly. A star marks what is adsorbed. Each fragment is alone in its cell on a clean face, where a film that grows is crowded and rough. Energies are electronic, with no zero-point energy unless they say so. The slab is Mo72N36, with its lowest 72 atoms held, in a cell of 1.08 nm² by 30 Å, with a dipole correction. Its k-mesh is 2×2 shifted for structures and 3×3 shifted for energies, which are extrapolated from a Gaussian smearing of 0.2 eV. Each energy had a search for lower electronic states. rev-vdW-DF2's also tested for a magnet, and the other methods have spin only where it found one. Free molecules and solids were relaxed in rev-vdW-DF2 too, in cells and meshes of their own, and each method has one cutoff for them and the slab. Atoms count as bonded within 1.22 times the sum of their covalent radii plus 0.1 Å, and hollows of different stacking aren't told apart. Wavenumbers are with the slab held still, so by the reduced mass the stretch of a bond to one of its atoms is too low, by up to about half where that atom is much the lighter.", "search": "The learned potential PET-MAD relaxed 112 starts, which were made by docking it at random sites. It then tried 96 changes to the lowest. Another learned potential relaxed 144 more starts. DFT relaxed 5 of the proposed structures.", "known_errors": ["Against 9 binding energies of H, O and small molecules on Ru, Rh and Ir, derived from measurements, the mean absolute error was 0.33 eV (29% of the mean size) in rev-vdW-DF2, 0.49 (43%) in r²SCAN+rVV10, 0.33 (29%) in optB88-vdW and 0.29 (25%) in RPBE. In rev-vdW-DF2, all of them were too strong. RPBE's error is mostly that of NH₃ and two alkanes, which it binds too weakly or not at all. In rev-vdW-DF2, 7 differences between them of over 0.2 eV (0.61 on average) were 25% off, and 100% had the right sign. So rev-vdW-DF2 missed our pass mark (0.2 eV and 25%, with differences under 50% off and 85% right in sign). Trends between faces are barely tested. No measured case had a halogen, a precursor or a large ligand, or was on Mo or a compound.", "In all 26 whole reactions that were checked against tabulated enthalpies (of metal halides, carbonyls and RuO₄), all four methods put the way from the gaseous precursor to the film too far uphill, by a mean 1.6 to 1.9 eV a molecule (47% to 57% of the mean size). Their spread doesn't show this error, and how it's shared among the steps is unknown.", "A random 75 early fragments were searched again, about three times as hard and from another seed. In rev-vdW-DF2 that found a state over 0.1 eV lower (3% of a mean formation energy) in 6 of them, by at most 0.8 eV. The larger ones among them had had about 50 to 65 starts on PET-MAD, where later ones have 112."], "first_starts_that_became_something_else_on_PET-MAD": {"Mo((CH3)3CNH)* + NH3*": 6}, "formation_energy_eV": {"reaction": "Mo(solid) + 4 CH4(g) + 2 NH3(g) → Mo((CH3)3CNH)(NH3)* + 4.5 H2(g)", "rev-vdW-DF2": 1.6, "r²SCAN+rVV10": 1.82, "optB88-vdW": 1.38, "RPBE": 3.99, "range": "2.61 eV, 119% of their mean size (0.44 eV without RPBE)", "signs": "agree"}, "in_rev-vdW-DF2": {"bonded": "Mo to 4 Mo; N to 1 Mo", "bonds_to_the_slab_Å": {"Mo1–Mo(s)": [2.28, 2.65, 2.99, 3.28], "N15–Mo(s)": [2.18]}, "own_bonds_Å": {"C2–C6": 1.54, "C6–C7": 1.53, "C6–C11": 1.53, "Mo1–N15": 2.12, "C6–N15": 1.5, "Mo1–N17": 2.25}, "bader_charge_e": 0.02, "bader_charges_e": {"Mo1": 0.54, "C2": 0.01, "C6": 0.33, "C7": 0.02, "C11": 0.01, "N15": -1.12, "N17": -1.09}, "work_function_eV": {"clean": 4.15, "with_it": 2.87}, "d_band_centre_of_the_bonded_atoms_when_clean_eV": -0.3, "largest_move_of_a_slab_atom_Å": 0.19, "wavenumbers_cm-1": "59 63 69 73 100 134 144 190 194 201 227 244 258 287 315 361 369 383 454 532 548 562 581 750 770 868 891 909 927 992 1011 1152 1161 1169 1198 1309 1330 1335 1360 1401 1408 1421 1432 1444 1450 1561 1567 2825 2899 2918 2958 2970 2980 2995 3001 3006 3208 3253 3355 3417", "poses_and_their_eV_above_it_on_the_structures_mesh": [["Mo to 4 Mo; N to 1 Mo", 0.0], ["Mo to 4 Mo; N to 1 Mo", 0.13], ["Mo to 5 Mo; N to 1 Mo", 0.18], ["Mo to 4 Mo; N to 1 Mo", 0.2]], "structure_Å": "Mo1 0.00 0.00 1.60; C2 1.49 -1.20 4.37; H3 1.86 -0.18 4.55; H4 0.40 -1.16 4.26; H5 1.72 -1.81 5.25; C6 2.15 -1.79 3.10; C7 1.55 -3.17 2.83; H8 1.63 -3.81 3.73; H9 2.12 -3.68 2.02; H10 0.50 -3.11 2.52; C11 3.66 -1.91 3.31; H12 3.88 -2.60 4.14; H13 4.14 -2.30 2.40; H14 4.11 -0.93 3.55; N15 1.91 -0.85 1.96; H16 2.55 -0.06 2.12; N17 -1.81 0.31 2.89; H18 -2.05 -0.51 3.47; H19 -2.57 0.42 2.20; H20 -1.82 1.14 3.49; Mo(s) 2.05 1.73 -0.28; Mo(s) -0.83 -1.18 -0.17; Mo(s) -0.76 1.77 -0.22; Mo(s) 2.09 -1.16 -0.19"}, "run_times": ["a search for a fragment's poses with the learned potential PET-MAD (128 atoms): 1,036 s on 16 vCPUs (AMD EPYC).", "relaxations with a learned potential, and not DFT (128 atoms): 36 s on one shared H100.", "rev-vdW-DF2 relaxation of a slab, 6 runs (108 to 128 atoms): 56 to 1,421 s each on 16 vCPUs (AMD EPYC, Intel Xeon).", "rev-vdW-DF2 single point on a slab, with a search for lower electronic states, 3 runs (108 to 128 atoms): 44 to 2,034 s each on 16 vCPUs (AMD EPYC, Intel Xeon).", "r²SCAN+rVV10 single point on a slab, with a search for lower electronic states, 2 runs (108 to 128 atoms): 206 to 270 s each on 16 vCPUs (AMD EPYC, Intel Xeon).", "optB88-vdW single point on a slab, with a search for lower electronic states, 2 runs (108 to 128 atoms): 102 to 107 s each on 16 vCPUs (AMD EPYC, Intel Xeon).", "RPBE single point on a slab, with a search for lower electronic states, 2 runs (108 to 128 atoms): 61 to 83 s each on 16 vCPUs (AMD EPYC).", "rev-vdW-DF2 force constants of an adsorbate by finite differences in the DFT code, 4 runs (128 atoms): 658 to 1,369 s each on 16 vCPUs (AMD EPYC, Intel Xeon)."]}